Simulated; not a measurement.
{"material": "amorphous Hf₀.₇Sr₀.₃O₁.₇ on SiGe", "family": "amorphous insulators on silicon, germanium and other cubic channels", "design": {"channel": "SiGe", "host": "Hf", "guest": "Sr", "share": 0.3, "nitrogen": 0}, "what": "one cell of amorphous Hf₀.₇Sr₀.₃O₁.₇", "formula": "Hf26Sr11O63", "method": "Quenched from the melt with the learned potential PET-MAD, which also gave the vibrations, and relaxed with its cell in r²SCAN (our DFT code). The gap with vibrations is from one snapshot, so its difference from the gap at rest is noisy. A gap is at Γ. It passes over one filled level for every 20 anions, and up to as many empty ones that are spread over fewer than ten atoms. The optical permittivity is from r²SCAN in VASP.", "check_against_measurements": {"summary": "This method failed its check, against internal photoemission from one group on 12 channels and photoemission from seven groups on silicon. Between channels, a change in the insulator's conduction edge over the channel's valence edge was 0.68 eV off (root mean square), where 0.5 was allowed and predicting no change gives 0.70. A change of insulator was 0.69 eV off for electrons, against 0.64, and 0.87 for holes, against 0.92. Without silica, both were about twice as far off as predicting no change. Against internal photoemission, the conduction edges of insulators other than silica lay 0.5 eV too low on silicon, on average, and 0.5 eV too high on germanium. Barriers for holes were 0.7 eV too high on average, and Al₂O₃'s and HfO₂'s on silicon 0.9 to 2.3 eV too high. Nine of the alloy channels weren't compared, SiGe among them. The channel's gap, which the barrier for electrons subtracts, is unchecked, as are the density, the permittivity and the bonds.", "properties": {}}, "caveats": ["By our own rule, a cell is partly crystallised if its cations' strongest Bragg peak is over half a perfect crystal's. Glassy ones have 0.15 to 0.4 of it, and some lie between.", "The hybrid's gaps of these glasses can miss those of real films by about 2 eV either way. Silica's is 9.9 eV against a measured 8.9 (Afanas'ev and Stesmans, 2000)."], "quench_ps": 13.8, "partly_crystallised": false, "density_g_cm3": 7.353, "optical_permittivity_zz": 3.64, "gap_ev": {"r2scan": 4.191, "hse06": 5.206, "dielectric_dependent_pbe0": 6.175, "dielectric_dependent_pbe0_with_vibrations": 5.854}, "cations": {"Hf": {"anions_around": 5.962, "median_bond_angstrom": 2.092}, "Sr": {"anions_around": 6.636, "median_bond_angstrom": 2.579}}, "largest_force_left_ev_angstrom": 0.035, "structure_from_learned_potential": {"lattice_angstrom": [[11.43, 0.0, 0.0], [0.0, 11.43, 0.0], [0.0, 0.0, 11.43]], "sites_fractional": [["Hf", 0.8732, 0.4585, 0.1601], ["Hf", 0.5626, 0.6506, 0.4469], ["Hf", 0.4058, 0.4402, 0.3058], ["Sr", 0.3927, 0.8968, 0.3363], ["Sr", 0.222, 0.1628, 0.5765], ["O", 0.4853, 0.802, 0.4997], ["O", 0.1022, 0.3494, 0.5936], ["Hf", 0.0622, 0.3728, 0.4104], ["O", 0.0457, 0.7199, 0.2924], ["O", 0.3183, 0.3688, 0.6333], ["O", 0.1845, 0.6088, 0.1582], ["O", 0.0621, 0.8567, 0.0728], ["O", 0.0052, 0.8817, 0.7677], ["Hf", 0.1929, 0.6215, 0.3371], ["O", 0.0686, 0.6343, 0.7001], ["O", 0.1914, 0.9366, 0.2672], ["O", 0.4581, 0.8062, 0.7422], ["O", 0.8853, 0.668, 0.8778], ["Sr", 0.9025, 0.623, 0.5364], ["O", 0.998, 0.5004, 0.0303], ["Sr", 0.699, 0.4233, 0.7672], ["O", 0.3702, 0.6325, 0.2987], ["Hf", 0.9208, 0.9553, 0.1226], ["O", 0.628, 0.5268, 0.5588], ["Hf", 0.4886, 0.1669, 0.3707], ["O", 0.6594, 0.7919, 0.977], ["Hf", 0.0742, 0.8672, 0.3963], ["Hf", 0.0426, 0.6745, 0.0874], ["O", 0.9929, 0.382, 0.2491], ["O", 0.9405, 0.8407, 0.5102], ["O", 0.2462, 0.8756, 0.9066], ["O", 0.7281, 0.3511, 0.1952], ["O", 0.6374, 0.1224, 0.4638], ["O", 0.2497, 0.8751, 0.6821], ["O", 0.9729, 0.9919, 0.303], ["Sr", 0.2574, 0.488, 0.9985], ["Hf", 0.7378, 0.6423, 0.9638], ["O", 0.4055, 0.2728, 0.2388], ["O", 0.2352, 0.4436, 0.3385], ["O", 0.2872, 0.105, 0.7734], ["Hf", 0.9948, 0.5211, 0.8431], ["O", 0.7942, 0.0003, 0.6338], ["O", 0.0102, 0.1089, 0.1095], ["O", 0.1034, 0.9984, 0.5115], ["O", 0.54, 0.0511, 0.7523], ["Hf", 0.1425, 0.7707, 0.7897], ["Hf", 0.4748, 0.6464, 0.8183], ["Hf", 0.3964, 0.1787, 0.0866], ["O", 0.4101, 0.0204, 0.9829], ["O", 0.3774, 0.8217, 0.1345], ["Hf", 0.1124, 0.0983, 0.2513], ["O", 0.8902, 0.4812, 0.6985], ["O", 0.4216, 0.6427, 0.9782], ["Hf", 0.1939, 0.4962, 0.6483], ["O", 0.4428, 0.4755, 0.1336], ["O", 0.9066, 0.3477, 0.4888], ["O", 0.1611, 0.4531, 0.8097], ["O", 0.5009, 0.0674, 0.2266], ["O", 0.7386, 0.4544, 0.9806], ["Hf", 0.2516, 0.9177, 0.075], ["Hf", 0.3798, 0.9672, 0.8077], ["Sr", 0.1039, 0.1884, 0.9088], ["O", 0.2943, 0.2763, 0.9884], ["O", 0.1329, 0.216, 0.3746], ["O", 0.3989, 0.5825, 0.5304], ["O", 0.6394, 0.5979, 0.1195], ["Hf", 0.6549, 0.1286, 0.6422], ["Sr", 0.6116, 0.9529, 0.0863], ["Hf", 0.4684, 0.6641, 0.1513], ["Sr", 0.421, 0.2614, 0.8151], ["O", 0.2259, 0.767, 0.4506], ["O", 0.9694, 0.3381, 0.8438], ["O", 0.2415, 0.09, 0.1227], ["O", 0.5714, 0.765, 0.2606], ["O", 0.6475, 0.6278, 0.8132], ["O", 0.1002, 0.5454, 0.476], ["O", 0.7805, 0.2368, 0.6904], ["O", 0.0185, 0.1403, 0.6954], ["O", 0.3742, 0.0811, 0.4491], ["Hf", 0.6085, 0.4062, 0.0877], ["Hf", 0.9762, 0.9827, 0.6317], ["Hf", 0.4764, 0.4278, 0.597], ["Sr", 0.7837, 0.8785, 0.8252], ["O", 0.7253, 0.7197, 0.4274], ["O", 0.4775, 0.475, 0.773], ["O", 0.1213, 0.6634, 0.9295], ["O", 0.4854, 0.3406, 0.4349], ["O", 0.7935, 0.8645, 0.2181], ["O", 0.296, 0.644, 0.727], ["Hf", 0.3459, 0.7577, 0.5951], ["Hf", 0.7409, 0.6957, 0.2478], ["O", 0.8243, 0.5451, 0.3061], ["Hf", 0.9418, 0.3045, 0.6709], ["O", 0.5673, 0.5269, 0.3237], ["Sr", 0.7621, 0.9332, 0.4234], ["Sr", 0.717, 0.3815, 0.4095], ["O", 0.5618, 0.2823, 0.6542], ["O", 0.5395, 0.2651, 0.0118], ["O", 0.8118, 0.989, 0.0001], ["O", 0.8618, 0.6522, 0.1157]]}, "structure_after_r2scan": {"lattice_angstrom": [[11.437, 0.118, -0.074], [0.118, 11.343, -0.029], [-0.074, -0.029, 11.513]], "sites_fractional": [["Hf", 0.8746, 0.4552, 0.1609], ["Hf", 0.5668, 0.6501, 0.4533], ["Hf", 0.4067, 0.4413, 0.3054], ["Sr", 0.3923, 0.8961, 0.3342], ["Sr", 0.2223, 0.1585, 0.5784], ["O", 0.4849, 0.8042, 0.5011], ["O", 0.1032, 0.3485, 0.5931], ["Hf", 0.0664, 0.3738, 0.41], ["O", 0.0452, 0.7231, 0.2913], ["O", 0.3199, 0.3703, 0.6329], ["O", 0.1803, 0.6018, 0.1589], ["O", 0.0609, 0.8561, 0.0735], ["O", 0.0063, 0.8786, 0.767], ["Hf", 0.192, 0.623, 0.3368], ["O", 0.0663, 0.6334, 0.7023], ["O", 0.1886, 0.9413, 0.268], ["O", 0.4581, 0.8053, 0.7426], ["O", 0.8822, 0.6679, 0.883], ["Sr", 0.9042, 0.6238, 0.5341], ["O", 0.9964, 0.4977, 0.0287], ["Sr", 0.7015, 0.4225, 0.7662], ["O", 0.3671, 0.6334, 0.2958], ["Hf", 0.9201, 0.9579, 0.1229], ["O", 0.6308, 0.5241, 0.5618], ["Hf", 0.4863, 0.1663, 0.3709], ["O", 0.6568, 0.7926, 0.9765], ["Hf", 0.0733, 0.8717, 0.3955], ["Hf", 0.0405, 0.6714, 0.0861], ["O", 0.9971, 0.3766, 0.2478], ["O", 0.9405, 0.8428, 0.5072], ["O", 0.2459, 0.8769, 0.9074], ["O", 0.7315, 0.3479, 0.195], ["O", 0.6365, 0.1221, 0.4646], ["O", 0.2487, 0.8769, 0.683], ["O", 0.9715, 0.9999, 0.3023], ["Sr", 0.2607, 0.4889, 0.9971], ["Hf", 0.7352, 0.6408, 0.9667], ["O", 0.4054, 0.2735, 0.2392], ["O", 0.2371, 0.4434, 0.3401], ["O", 0.2872, 0.1072, 0.7766], ["Hf", 0.9933, 0.521, 0.8424], ["O", 0.7941, 0.9982, 0.6359], ["O", 0.0073, 0.1105, 0.1064], ["O", 0.1026, 0.9972, 0.5147], ["O", 0.5388, 0.0513, 0.7512], ["Hf", 0.147, 0.7691, 0.7903], ["Hf", 0.4743, 0.6454, 0.8191], ["Hf", 0.396, 0.1768, 0.0877], ["O", 0.4142, 0.0221, 0.982], ["O", 0.368, 0.8186, 0.1343], ["Hf", 0.1097, 0.1036, 0.2491], ["O", 0.8893, 0.4844, 0.6958], ["O", 0.4249, 0.6416, 0.9781], ["Hf", 0.1909, 0.4954, 0.6508], ["O", 0.446, 0.4751, 0.1349], ["O", 0.9104, 0.3511, 0.4846], ["O", 0.1609, 0.4497, 0.811], ["O", 0.4984, 0.0646, 0.2291], ["O", 0.7343, 0.4508, 0.979], ["Hf", 0.2434, 0.9174, 0.0753], ["Hf", 0.3806, 0.9674, 0.8108], ["Sr", 0.1069, 0.1922, 0.9062], ["O", 0.2957, 0.2769, 0.9882], ["O", 0.1362, 0.2147, 0.3776], ["O", 0.4036, 0.5866, 0.5324], ["O", 0.6402, 0.5965, 0.1212], ["Hf", 0.6541, 0.1267, 0.6408], ["Sr", 0.6146, 0.9563, 0.0869], ["Hf", 0.4682, 0.6641, 0.1526], ["Sr", 0.4242, 0.2596, 0.8174], ["O", 0.2262, 0.7695, 0.4498], ["O", 0.965, 0.3387, 0.8392], ["O", 0.24, 0.0916, 0.1222], ["O", 0.5708, 0.77, 0.2551], ["O", 0.6464, 0.6265, 0.8153], ["O", 0.1027, 0.5472, 0.4766], ["O", 0.7817, 0.2389, 0.6747], ["O", 0.0182, 0.14, 0.6946], ["O", 0.3754, 0.081, 0.45], ["Hf", 0.6103, 0.4023, 0.0869], ["Hf", 0.9764, 0.9809, 0.6328], ["Hf", 0.4763, 0.4272, 0.5975], ["Sr", 0.7832, 0.876, 0.8254], ["O", 0.7256, 0.7214, 0.4263], ["O", 0.4783, 0.4738, 0.7731], ["O", 0.12, 0.6633, 0.9301], ["O", 0.4877, 0.3422, 0.4351], ["O", 0.7943, 0.8657, 0.2185], ["O", 0.2935, 0.6454, 0.7257], ["Hf", 0.3465, 0.76, 0.5939], ["Hf", 0.7402, 0.6969, 0.248], ["O", 0.8258, 0.5427, 0.3055], ["Hf", 0.9422, 0.3055, 0.6656], ["O", 0.567, 0.5313, 0.3263], ["Sr", 0.7624, 0.9362, 0.4217], ["Sr", 0.719, 0.3781, 0.41], ["O", 0.5614, 0.2811, 0.6567], ["O", 0.5402, 0.2595, 0.0164], ["O", 0.8107, 0.9879, 1.0], ["O", 0.8611, 0.6497, 0.1177]]}, "run_times": ["r²SCAN and HSE06 on the channel's crystal in our DFT code (8 atoms): 40 s on 16 vCPUs (AMD EPYC).", "melt, quench and vibrations of the glass with PET-MAD, 6 runs (100 atoms): 2,120 to 2,501 s each on 4 vCPUs (AMD EPYC).", "r²SCAN relaxation of the glass in our DFT code, 6 runs (100 atoms): 233 to 700 s each on 16 vCPUs (AMD EPYC, Intel Xeon).", "levels of the glass in our DFT code, once with HSE06 and twice with dielectric-dependent PBE0, 6 runs (100 atoms): 541 to 2,048 s each on 16 vCPUs (AMD EPYC, Intel Xeon).", "melt and quench of the insulator on the channel with PET-MAD, 10 runs (220 atoms): 508 to 1,295 s each on 16 vCPUs (AMD EPYC, Intel Xeon).", "r²SCAN relaxation of the stack in our DFT code, 10 runs (220 atoms): 274 to 540 s each on 16 vCPUs (AMD EPYC, Intel Xeon)."]}